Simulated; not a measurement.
{"formula": "SrMgGe2", "space_group": "Pnma", "property": "Bader charges", "method": {"name": "r²SCAN, with Bader's analysis of the density", "program": "our DFT code", "known_error": "In our tests on over 100 crystals, our DFT code's and VASP's mean charges of an element differed by 0.01 e in the median, and by about 0.3 e at most, in perchlorates, where our DFT code's match a calculation with all the electrons."}, "notes": ["Sites are numbered by element in the order of the structure's list, and are given only where an element's atoms differ by 0.05 e or more.", "A Bader charge is not an oxidation state: in a salt it's usually smaller, and in an alloy it also counts how the atoms share the space.", "Our own script averages the atoms' charges, and gives any maximum of the density on a bond between two like atoms of a non-metal or metalloid to those atoms.", "Electrons between the atoms, as in an electride, count as an atom's unless the density has a maximum there."], "structure": {"cell": {"a": 8.241, "b": 4.109, "c": 11.334}, "sites": [["Sr", "4c", 0.1254, 0.25, 0.1306], ["Mg", "4c", 0.0078, 0.25, 0.6198], ["Ge", "4c", 0.1745, 0.25, 0.8252], ["Ge", "4c", 0.2126, 0.25, 0.432]], "relaxed_in": "r²SCAN", "starting_structure": "a calculated one from the Alexandria database"}, "values": {"mean_charges_e": {"Sr": 1.34, "Mg": 1.51, "Ge": -1.43}, "charges_of_unlike_sites_e": {"Ge1": -1.34, "Ge2": -1.51}, "mean_basin_volumes_Å3": {"Sr": 20.4, "Mg": 7.7, "Ge": 34.0}}, "ground_state": {"method": "r²SCAN", "program": "our DFT code", "energy_above_hull_meV_per_atom": 43, "magnetic_order": "none"}, "run_times": {"this_property": ["Our DFT code, r²SCAN single point with Bader charges (16 atoms, 240 k-points): 19 s on 16 vCPUs (AMD EPYC)."]}}